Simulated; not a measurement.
{"formula": "Cu2GeS3", "space_group": "Cc", "property": "a calculation that gave no result", "of": "the paramagnet's gap, local moments and mass enhancement, from its d electrons' repulsion", "method": {"name": "DFT+DMFT, starting from the crystal as relaxed in r²SCAN", "program": "Quantum ESPRESSO 7.5", "settings": {"double_counting": "fixed", "bands": "pbesol", "kelvin": 600, "anion_u": true}, "in_general": "Dynamical mean-field theory solves open d shells' density–density repulsion by quantum Monte Carlo, without magnetic order, spin–orbit coupling or correlations between atoms. It starts from DFT, with a fixed U lowering anions' p levels. U is from linear response (±0.5 eV), and J 70% of the atom's. Gaps are mostly within 1 eV of measurement (Fe₂O₃'s is nearly doubled), γ within about threefold. Some Mott insulators stay metallic. This calculation starts from PBEsol's bands. In our tests its gaps on r²SCAN's and PBEsol's bands differed by up to about 0.8 eV, either way. On r²SCAN's its γ was lower in 9 of 10 metals, typically by 15%, and so further below measurement in 8. On r²SCAN's bands over a third of the high-spin oxides of Mn, Fe and Co didn't settle, and so got no values. On PBEsol's, the fluoride MnF₂'s gap is 2 to 4 eV too narrow. Quantum ESPRESSO gives the bands and U. TRIQS gives the orbitals and lattice sums, and w2dynamics the Monte Carlo, which TRIQS repeats. Our own scripts run the loop, fit the self-energy, and derive gaps, masses and γ."}, "notes": ["Its times may leave out other runs that it had begun."], "structure": {"cell": {"a": 6.423, "b": 11.211, "c": 6.443, "beta": 109.05}, "sites": [["Cu", "4a", 0, 0.0848, 0], ["Cu", "4a", 0.0043, 0.2521, 0.4993], ["Ge", "4a", 0.02, 0.4126, 0.0186], ["S", "4a", 0.3796, 0.0824, 0.1328], ["S", "4a", 0.3807, 0.2471, 0.6259], ["S", "4a", 0.384, 0.4155, 0.1243]], "relaxed_in": "r²SCAN", "starting_structure": "a calculated one from the Materials Project"}, "notes_on_the_results": {"notes": ["In PBEsol without spin, the d shells of Cu1 and Cu2 have under 0.25 states in the nearest 1.5 eV of the filled bands or of the empty ones. That is this method's cut-off, so it finds no open shell to correlate."]}, "run_times": {"this_calculation": ["Quantum ESPRESSO, PBEsol ground state with its orbital projections (12 atoms): 26 s on 16 vCPUs (AMD EPYC)."]}}